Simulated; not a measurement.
{"formula": "La2Y4Sn3O2", "space_group": "I4/mmm", "property": "Bader charges", "method": {"name": "r²SCAN, with Bader's analysis of the density", "program": "our DFT code", "known_error": "In our tests on over 100 crystals, our DFT code's and VASP's mean charges of an element differed by 0.01 e in the median, and by about 0.3 e at most, in perchlorates, where our DFT code's match a calculation with all the electrons."}, "notes": ["Sites are numbered by element in the order of the structure's list, and are given only where an element's atoms differ by 0.05 e or more.", "A Bader charge is not an oxidation state: in a salt it's usually smaller, and in an alloy it also counts how the atoms share the space.", "Our own script averages the atoms' charges, and gives any maximum of the density on a bond between two like atoms of a non-metal or metalloid to those atoms.", "Electrons between the atoms, as in an electride, count as an atom's unless the density has a maximum there.", "The values leave out spin–orbit coupling.", "The remaining notes are on the crystal's structure and ground state.", "r²SCAN can give a metal moments that are too large, or that the real one lacks, and can choose the wrong order."], "structure": {"cell": {"a": 4.693, "c": 25.731}, "sites": [["La", "4e", 0, 0, 0.3047], ["Y", "8g", 0, 0.5, 0.0808], ["Sn", "2a", 0, 0, 0], ["Sn", "4e", 0, 0, 0.1708], ["O", "4e", 0, 0, 0.4084]], "relaxed_in": "r²SCAN", "starting_structure": "a calculated one from the Alexandria database"}, "values": {"mean_charges_e": {"La": 1.45, "Y": 1.63, "Sn": -2.14, "O": -1.51}, "charges_of_unlike_sites_e": {"Sn1": -2.23, "Sn2": -2.1}, "mean_basin_volumes_Å3": {"La": 26.3, "Y": 16.5, "Sn": 44.8, "O": 15.2}}, "ground_state": {"method": "r²SCAN", "program": "our DFT code", "energy_above_hull_meV_per_atom": 48, "magnetic_order": "ferromagnetic", "kind_of_order_is_decided_in_this_method": false}, "run_times": {"this_property": ["Our DFT code, r²SCAN single point with Bader charges (11 atoms, 324 k-points, spin-polarised): 44 s on 16 vCPUs (AMD EPYC)."]}}